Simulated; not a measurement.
{"material": "amorphous Ge₄₂As₂₇Se₃₁", "family": "infrared chalcogenide glasses", "design": {"base": "Ge", "second": "Se", "second_percent": 31, "third": "As", "third_percent": 27, "fourth": null, "fourth_percent": 0}, "nominal_atomic_percent": {"As": 27.0, "Ge": 42.0, "Se": 31.0}, "method": "One cell of this glass, which learned potentials quenched from the melt and DFT then relaxed. One cell's values scatter about the glass's. The melts were cooled under a load, which was chosen to bring six trial glasses near their measured densities. So fast a quench leaves more disorder than a real glass has, and the composition may really crystallise or unmix. VASP then calculated the cells in r²SCAN+rVV10 at one k-point, without spin. A cell counts as relaxed if no force is over 0.15 eV/Å. A learned potential proposes how the ions follow a strain or a field, and directions in which it slides are pinned. That can leave one cell's modulus a fifth too high. The moduli are Voigt's averages, an upper bound. Neighbours are counted within 0.4 Å of the sum of their covalent radii but not across four-membered rings, and their means are over the atoms. The mean bond length averages each kind of bond's median. The formation energy is from the elements' crystals and molecules, whose runs had their own cutoff and k-meshes, with no correction. The electrons' responses are plain r²SCAN's. The spectrum is of independent electrons on a finer mesh, with the empty bands raised by HSE06's shift. Tauc's line is fitted where α is 100,000 to 400,000 per cm. The index is at 1550 nm, from that spectrum alone. The index leaves out the defects' absorption, below the Tauc gap or under 0.25 eV in r²SCAN. A nearly gapless cell's index can be a fifth from the others'.", "check_against_measurements": {"summary": "Against measurements on chalcogenide films and glasses, this method's mean error, and its root-mean-square error in a change, were: density 3% low and 4% (32 cases, and 1 with no value); Young's modulus 14% low and 20% (32 cases); index 7% high and 11% (18 cases); dielectric constant κ 4% high and 24% (8 cases, and 2 with no value); Tauc gap 22% low and 29% (27 cases). Over amorphous materials of all sorts, they were 1% high and 2% for 50 bond lengths, and 1% high and 13% for 53 coordination numbers. Between like materials the Tauc gap did no better than predicting no change. There were too few cases to judge dielectric constant κ. No formation energy or thermal conductivity was compared.", "properties": {"density": {"bar": "met", "least_change_taken_as_resolved": "10%"}, "Young's modulus": {"bar": "missed, with an error in a change of 20%, against a bar of 13% and 44% for predicting no change", "least_change_taken_as_resolved": "22%"}, "refractive index": {"bar": "missed, with an error in a change of 11%, against a bar of 3.5% and 22% for predicting no change", "least_change_taken_as_resolved": "13%"}, "mean bond length": {"bar": "missed, with an error in a change of 2.7% among films, against a bar of 2% and 22% for predicting no change", "least_change_taken_as_resolved": "4%"}, "mean coordination number": {"bar": "missed, with an error in a change of 13% (15% among films), against a bar of 10% and 69% for predicting no change", "least_change_taken_as_resolved": "17%"}}, "failed": {"Tauc gap, between like materials": "an error in a change of 29%, against a bar of 9% and 24% for predicting no change"}}, "atoms_in_the_cell": {"As": 28, "Ge": 43, "Se": 32}, "density_g_per_cm3": 4.908, "youngs_modulus_gpa": 37.874, "mean_coordination": 3.087, "mean_bond_length_angstrom": 2.47, "formation_energy_ev_per_atom": -0.02, "bulk_modulus_gpa": 28.197, "shear_modulus_gpa": 14.839, "failures": [], "structure_from_the_learned_potential": {"cubic_cell_side_angstrom": 13.76, "positions_angstrom": {"As": [[2.319, 12.868, 1.756], [8.694, 3.859, 9.889], [6.722, 2.274, 4.452], [1.621, 8.593, 10.949], [12.233, 1.479, 6.086], [3.452, 10.779, 12.77], [9.182, 2.903, 13.365], [7.7, 0.431, 11.066], [9.579, 7.93, 1.064], [5.24, 8.67, 9.308], [7.58, 7.928, 9.548], [4.81, 7.87, 11.72], [7.408, 7.133, 4.974], [9.343, 11.511, 8.851], [5.473, 11.799, 0.105], [13.498, 2.95, 9.176], [7.322, 2.802, 11.674], [4.678, 13.493, 1.736], [8.435, 6.402, 13.242], [1.596, 6.317, 9.858], [8.627, 3.158, 5.735], [3.791, 6.211, 3.656], [2.411, 6.204, 7.526], [5.928, 9.113, 1.653], [4.568, 7.054, 1.397], [5.294, 5.459, 11.701], [2.332, 10.019, 2.958], [6.149, 0.426, 7.622]], "Ge": [[6.778, 13.738, 5.279], [1.936, 7.829, 3.94], [5.574, 13.246, 11.868], [12.94, 8.155, 7.618], [7.893, 8.357, 2.865], [13.184, 9.201, 9.914], [0.279, 5.067, 2.159], [11.985, 13.34, 2.385], [1.31, 8.113, 6.408], [6.864, 11.95, 8.526], [1.962, 3.51, 7.458], [7.779, 2.204, 2.078], [11.277, 2.277, 8.187], [6.88, 5.569, 9.693], [5.066, 7.801, 5.059], [2.784, 9.04, 0.677], [9.966, 10.887, 11.202], [6.727, 5.476, 1.095], [11.824, 3.609, 4.556], [10.275, 6.08, 2.466], [11.086, 12.638, 12.708], [4.721, 7.054, 7.466], [9.988, 1.215, 5.251], [12.357, 12.524, 6.248], [8.117, 9.254, 6.093], [9.126, 0.434, 13.089], [12.545, 1.824, 11.107], [8.692, 2.075, 8.065], [5.161, 12.339, 3.918], [1.165, 1.694, 4.892], [4.715, 9.894, 3.639], [3.765, 0.313, 6.885], [3.086, 4.599, 10.901], [9.677, 9.105, 8.071], [10.739, 3.52, 11.544], [11.401, 9.091, 3.918], [0.748, 11.885, 7.599], [13.459, 13.716, 12.526], [2.373, 4.833, 0.693], [7.285, 8.208, 11.974], [13.063, 5.25, 9.766], [2.184, 12.916, 13.073], [1.493, 1.274, 2.388]], "Se": [[7.897, 13.547, 1.261], [13.366, 12.309, 3.98], [3.144, 2.842, 1.865], [6.13, 10.5, 6.731], [11.268, 11.513, 1.078], [3.604, 3.052, 9.22], [0.028, 7.398, 2.591], [13.348, 11.534, 9.739], [2.355, 9.983, 7.462], [2.042, 13.739, 8.493], [5.917, 3.261, 0.774], [3.567, 2.49, 5.718], [8.964, 10.239, 3.926], [3.582, 0.816, 12.009], [11.697, 9.794, 6.367], [11.778, 4.494, 1.496], [8.274, 4.823, 2.877], [9.004, 12.891, 5.668], [11.909, 5.593, 11.817], [1.513, 3.717, 12.43], [11.267, 8.853, 11.313], [13.181, 1.211, 0.92], [10.787, 6.787, 4.658], [5.201, 11.548, 10.197], [0.501, 4.174, 4.497], [8.136, 10.33, 12.686], [11.947, 5.995, 7.778], [10.545, 1.46, 2.922], [11.283, 0.356, 9.711], [6.126, 5.124, 7.482], [3.076, 12.713, 5.066], [0.909, 8.043, 13.188]]}}, "structure_relaxed_by_dft": {"cubic_cell_side_angstrom": 13.788, "positions_angstrom": {"As": [[2.378, 12.861, 1.695], [8.697, 3.989, 9.897], [6.749, 2.255, 4.41], [1.609, 8.715, 10.957], [12.226, 1.469, 6.188], [3.607, 10.743, 12.845], [9.332, 2.892, 13.421], [7.702, 0.506, 11.089], [9.58, 7.896, 1.073], [5.239, 8.733, 9.336], [7.539, 7.884, 9.562], [4.792, 7.914, 11.761], [7.353, 7.135, 4.999], [9.407, 11.504, 8.833], [5.605, 11.859, 0.162], [13.52, 2.917, 9.247], [7.426, 2.883, 11.76], [4.708, 13.562, 1.753], [8.55, 6.389, 13.209], [1.6, 6.385, 9.856], [8.635, 3.161, 5.75], [3.698, 6.307, 3.634], [2.36, 6.208, 7.527], [5.871, 9.171, 1.662], [4.421, 7.19, 1.332], [5.234, 5.506, 11.735], [2.281, 10.115, 3.011], [6.205, 0.41, 7.619]], "Ge": [[6.79, 13.753, 5.247], [1.85, 7.908, 3.967], [5.61, 13.315, 11.942], [12.918, 8.123, 7.59], [7.809, 8.262, 2.839], [13.183, 9.206, 9.866], [0.323, 5.06, 2.168], [12.048, 13.38, 2.355], [1.271, 8.126, 6.428], [6.942, 11.984, 8.567], [1.963, 3.445, 7.516], [7.794, 2.255, 2.039], [11.257, 2.303, 8.293], [6.768, 5.522, 9.674], [5.012, 7.853, 5.054], [2.748, 9.112, 0.745], [10.018, 10.905, 11.192], [6.848, 5.595, 1.157], [11.918, 3.566, 4.59], [10.345, 6.056, 2.476], [11.147, 12.658, 12.703], [4.64, 7.132, 7.472], [10.012, 1.206, 5.277], [12.354, 12.602, 6.229], [8.098, 9.267, 6.097], [9.192, 0.428, 13.079], [12.592, 1.812, 11.245], [8.678, 2.138, 8.134], [5.14, 12.383, 3.911], [1.25, 1.474, 4.897], [4.69, 9.955, 3.654], [3.788, 0.233, 6.97], [3.041, 4.658, 10.936], [9.656, 9.065, 8.09], [10.81, 3.528, 11.532], [11.379, 9.106, 3.908], [0.71, 11.888, 7.586], [13.583, 13.666, 12.506], [2.416, 4.82, 0.728], [7.307, 8.207, 12.007], [13.141, 5.243, 9.801], [2.235, 12.844, 13.042], [1.512, 1.226, 2.37]], "Se": [[7.963, 13.625, 1.267], [13.412, 12.349, 3.984], [3.18, 2.745, 1.731], [6.146, 10.534, 6.78], [11.258, 11.559, 1.077], [3.641, 3.109, 9.285], [13.753, 7.391, 2.608], [13.24, 11.549, 9.684], [2.291, 9.986, 7.586], [2.047, 13.665, 8.574], [5.995, 3.385, 0.771], [3.596, 2.385, 5.822], [8.916, 10.181, 3.888], [3.607, 0.818, 12.059], [11.679, 9.795, 6.374], [11.868, 4.534, 1.44], [8.39, 4.731, 2.897], [9.025, 12.889, 5.593], [12.007, 5.619, 11.847], [1.448, 3.824, 12.469], [11.276, 8.836, 11.278], [13.289, 1.167, 0.872], [10.766, 6.82, 4.673], [5.241, 11.62, 10.232], [0.555, 4.053, 4.444], [8.188, 10.35, 12.691], [12.015, 5.912, 7.776], [10.694, 1.534, 2.966], [11.28, 0.372, 9.763], [6.013, 5.178, 7.454], [3.053, 12.693, 5.125], [0.832, 8.275, 13.183]]}}, "run_times": ["melt and quench on a learned NEP in LAMMPS, and an anneal on PET-MAD-S 1.6, 6 runs (97 to 103 atoms): 1,179 to 1,296 s each on 4 vCPUs (AMD EPYC).", "r²SCAN+rVV10 relaxation in VASP, 6 runs (97 to 103 atoms): 461 to 925 s each on 16 vCPUs (AMD EPYC).", "r²SCAN response to a field in VASP, 4 runs (97 to 103 atoms): 1,151 to 2,579 s each on 16 vCPUs (AMD EPYC, Intel Xeon).", "r²SCAN+rVV10 force constants in VASP, 4 runs (97 to 103 atoms): 335 to 617 s each on 16 vCPUs (AMD EPYC, Intel Xeon).", "r²SCAN+rVV10 elastic constants in VASP, 6 runs (97 to 103 atoms): 721 to 1,329 s each on 16 vCPUs (AMD EPYC).", "HSE06 levels in VASP, 4 runs (97 to 103 atoms): 107 to 196 s each on 16 vCPUs (AMD EPYC, Intel Xeon).", "r²SCAN optical spectrum in VASP, 4 runs (97 to 103 atoms): 563 to 764 s each on 16 vCPUs (AMD EPYC)."]}